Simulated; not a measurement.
{"formula": "MgO", "crystal": "MgO", "space_group": "Fm-3m", "property": "how much a point defect lowers the lattice thermal conductivity", "of": {"defect": "Rh on Mg's site", "site": "4a (0, 0, 0)", "charge": 1, "unpaired_electrons": 0, "guest's_distance_from_that_site_in_r²SCAN_Å": 0.0, "masses_amu": {"Rh": 102.9, "Mg": 24.3}, "1e20_per_cm3_as_percent_of_the_atoms": 0.092}, "series": ["Defects on Mg's site in MgO, at a charge of +1, as scatterers of heat", "Rh on Mg's site in MgO, at each charge, as a scatterer of heat", "Rh on Mg's site in different crystals, at a charge of +1, as a scatterer of heat"], "method": {"programs": "VASP 6.6.1 for the forces, phono3py 4.13 for three-phonon scattering and the Boltzmann equation, FourPhonon 1.3 for four-phonon scattering, and our own scripts for the sum over the three lowest branches, isotope scattering (by Tamura's formula), relaxations, force constants and T-matrix", "steps": ["The defect's spin and starting structure were taken from a separate search of ours in VASP, among several structures. By that search's energies in r²SCAN, set against HSE06's band edges, this is its stable charge for Fermi levels from 0.92 to 3.86 eV above the valence-band top, in a gap of 6.54 eV.", "It was relaxed in r²SCAN in supercells of 64 and 216 sites, and from r²SCAN's structure in HSE06 and in PBEsol in 64, each at that method's own lattice constants, in a uniform background charge. Since one k-point can distort a defect in the small supercell, r²SCAN relaxed it there with 4 symmetric ones, and the force that one alone then leaves was taken out of the other two methods' relaxations. Its distances and stretching constants are given for the large supercell in r²SCAN, and for the small one in the other two.", "In each of those, force constants were calculated for the guest and its first neighbours, and for any far-moved or spin-bearing atoms and their neighbours, by moves of ±0.02 Å, with symmetry used for equivalent atoms. In r²SCAN's small supercell that was done for the nearest 19 atoms, out to about the second neighbours, and every method takes the outer ones' part from there. HSE06 and PBEsol take the change from the small supercell to the large one from r²SCAN. Further out, to about 8 Å, the change in the force constants comes from the defect's strain and the pure crystal's third-order constants.", "Each phonon's rate of scattering is the T-matrix's, which holds to all orders for one defect in an endless crystal (after Mingo and others, 2010). It's averaged over the defect's orientations, multiplied by the concentration, and added to the phonon's other rates. A rate that is given for a frequency is a weighted mean over the phonons within about 12% of it, each scaled to it as the fourth power (or within about 20% and as the square, for the pure crystal's). So near a sharp resonance it can be far from the rate at that very frequency. Mass and bonds interfere, so their separate parts don't add up to the whole. A resonance here is a frequency at which one scattering channel's phase shift rises through an odd multiple of π/2, where that channel scatters as strongly as it can. It may be sharp or very broad, and is counted only if the shift goes on by at least 0.1π before it falls back. The shifts are found with the crystal's spectrum smoothed over about 0.2% of its highest frequency, so a resonance that needs a sharper feature of that spectrum, such as a flat band's edge, isn't counted. In 200 tests on coarser grids of frequencies and wavevectors, 96% gave the same result within 3%. In the others the lowest resonance moved by up to 60%, or was found on only one grid.", "The pure crystal was relaxed in each method, at 0 K and with no thermal expansion. HSE06's was relaxed in r²SCAN with the hybrid's change in the forces and stress added, as found in a supercell of 64 atoms.", "Its harmonic force constants come from moving each atom by ±0.02 Å, in r²SCAN in a supercell of 216 atoms. HSE06's and PBEsol's are those, plus the method's own difference from r²SCAN in 64 atoms. Each supercell has one k-point, away from Γ, and a cutoff of 420 eV. The dipoles' long-range part has VASP's Born charges in PBEsol, and the electronic permittivity in r²SCAN from our DFT code. It's multiplied by 1.01 in HSE06 and 0.92 in PBEsol, as fitted to their distant force constants.", "Its third- and fourth-order constants were fitted to the forces in small, randomly shaken supercells, in r²SCAN and in PBEsol. HSE06 has no fit of its own. It takes r²SCAN's, with the third order multiplied by 0.98, the ratio of the two methods' cubic forces in one shaken supercell.", "The conductivity is the lattice's alone, with three-phonon, four-phonon and natural isotope scattering, and is a mean over directions unless one is named. Relaxation times were summed over a mesh of 29,791 wavevectors, except in the three lowest branches, which our own script summed over 6,000 distinct ones that crowd towards Γ. There the three- and four-phonon rates are interpolated, with the three-phonon ones near Γ calculated on meshes two and four times as fine. For longer waves than were calculated, both are taken to fall as the square of the frequency. What the full solution of the Boltzmann equation adds to the relaxation times' result was taken from a mesh of 9,261 wavevectors, and the tunnelling between branches was added."], "known_error": "This method missed our pass mark against measurements at 300 K. For 11 impurities that give few free carriers, r²SCAN's added thermal resistivity is typically off by a factor of 1.6, either way, where the mark was 1.5. The worst three are off by 2.5 to 3, and the conductivity itself typically by 22%. Of 21 pairs of their samples that differ clearly, 15 are in the right order. A twelfth impurity gave no result. No oxide is in that check. It's much worse for dopants that give free carriers. For five in Si, 3C-SiC and GaN, the measured added resistivity is typically four times r²SCAN's, and can be far more, probably because the carriers' own scattering is left out. So these values aren't those of a crystal with that many free carriers. The change in the force constants is cut off beyond the nearest atoms, in every method alike. Against r²SCAN's own forces for a frozen sound wave, on ten dopants, that put the bonds' part of the scattering off by about 10% in the middle of the acoustic band, and by a typical factor of 1.5 (2.7 at worst) at the lowest frequencies tested, either way. Against published calculations of 12 defects, r²SCAN's added resistivity is within 40% for nine. For three shallow dopants it's about two to four times smaller than theirs, which we haven't explained."}, "results": {"r²SCAN": {"mean_conductivity_at_300_K_without_free_carriers_W_per_m_K": {"pure": 50.4, "1e17 per cm³": 50.3, "1e18 per cm³": 50.2, "1e19 per cm³": 48.5, "1e20 per cm³": 38.7, "1e21 per cm³": 18.5}, "defects_per_cm3_that_lower_it_by": {"a tenth": 3.1e+19, "half": 4.7e+20}, "with_1e20_defects_per_cm3": {"fall_at_300_K_percent": 23, "added_thermal_resistivity_at_300_K_m_K_per_kW": 6.0, "conductivity_at_300_K_with_part_of_the_scattering_W_per_m_K": {"the change of mass alone": 41.1, "the change of the bonds alone": 47.1}, "other_conductivities_W_per_m_K": {"at 200 K": {"pure": 81.8, "with_defects": 55.0}, "at 400 K": {"pure": 36.0, "with_defects": 29.7}, "at 600 K": {"pure": 22.3, "with_defects": 19.7}, "with boundaries that limit free paths to 20 nm, at 300 K": {"pure": 19.7, "with_defects": 17.1}, "with boundaries that limit free paths to 100 nm, at 300 K": {"pure": 32.9, "with_defects": 26.0}, "with boundaries that limit free paths to 1000 nm, at 300 K": {"pure": 44.2, "with_defects": 33.6}}, "below_which_half_of_the_heat_is_carried_by_relaxation_times_at_300_K": {"frequency_THz": {"pure": 6.9}, "free_path_nm": {"pure": 33}}, "mean_scattering_rates_of_phonons_at_300_K_per_ns": {"2 THz": {"by_the_defects": 0.99, "by_their_mass_alone": 1.4, "by_their_bonds_alone": 0.08, "in_the_pure_crystal": 55}, "3 THz": {"by_the_defects": 5.4, "by_their_mass_alone": 15, "by_their_bonds_alone": 0.33, "in_the_pure_crystal": 140}, "4 THz": {"by_the_defects": 22, "by_their_mass_alone": 190, "by_their_bonds_alone": 0.94, "in_the_pure_crystal": 300}, "6 THz": {"by_the_defects": 140, "by_their_mass_alone": 87, "by_their_bonds_alone": 4.7, "in_the_pure_crystal": 330}, "8 THz": {"by_the_defects": 64, "by_their_mass_alone": 30, "by_their_bonds_alone": 19, "in_the_pure_crystal": 370}, "12 THz": {"by_the_defects": 100, "by_their_mass_alone": 21, "by_their_bonds_alone": 99, "in_the_pure_crystal": 540}}}, "lowest_resonance": {"frequency_THz": 14}, "the_guest's_neighbours": [{"to": "6 O", "distance_Å": 2.08, "stretching_constant_eV_per_Å2": 8.5}], "Mg's_neighbours_in_the_pure_crystal": [{"to": "6 O", "distance_Å": 2.1, "stretching_constant_eV_per_Å2": 1.4}], "principal_stiffnesses_against_moving_that_atom_alone_eV_per_Å2": {"Rh": [32.1, 32.1, 32.1], "Mg in the pure crystal": [12.3, 12.3, 12.3]}}, "HSE06": {"mean_conductivity_at_300_K_without_free_carriers_W_per_m_K": {"pure": 51.2, "1e17 per cm³": 51.2, "1e18 per cm³": 51.0, "1e19 per cm³": 49.5, "1e20 per cm³": 39.8, "1e21 per cm³": 19.1}, "defects_per_cm3_that_lower_it_by": {"a tenth": 3.4e+19, "half": 4.9e+20}, "with_1e20_defects_per_cm3": {"fall_at_300_K_percent": 22, "added_thermal_resistivity_at_300_K_m_K_per_kW": 5.6, "conductivity_at_300_K_with_part_of_the_scattering_W_per_m_K": {"the change of mass alone": 41.7, "the change of the bonds alone": 48.0}, "other_conductivities_W_per_m_K": {"at 200 K": {"pure": 83.3, "with_defects": 56.8}, "at 400 K": {"pure": 36.7, "with_defects": 30.5}, "at 600 K": {"pure": 22.6, "with_defects": 20.1}, "with boundaries that limit free paths to 20 nm, at 300 K": {"pure": 19.8, "with_defects": 17.3}, "with boundaries that limit free paths to 100 nm, at 300 K": {"pure": 33.2, "with_defects": 26.5}, "with boundaries that limit free paths to 1000 nm, at 300 K": {"pure": 44.8, "with_defects": 34.4}}, "below_which_half_of_the_heat_is_carried_by_relaxation_times_at_300_K": {"frequency_THz": {"pure": 6.8}, "free_path_nm": {"pure": 34}}, "mean_scattering_rates_of_phonons_at_300_K_per_ns": {"2 THz": {"by_the_defects": 0.98, "by_their_mass_alone": 1.4, "by_their_bonds_alone": 0.069, "in_the_pure_crystal": 53}, "3 THz": {"by_the_defects": 5.3, "by_their_mass_alone": 15, "by_their_bonds_alone": 0.27, "in_the_pure_crystal": 130}, "4 THz": {"by_the_defects": 21, "by_their_mass_alone": 190, "by_their_bonds_alone": 0.77, "in_the_pure_crystal": 290}, "6 THz": {"by_the_defects": 120, "by_their_mass_alone": 86, "by_their_bonds_alone": 4.1, "in_the_pure_crystal": 330}, "8 THz": {"by_the_defects": 63, "by_their_mass_alone": 30, "by_their_bonds_alone": 19, "in_the_pure_crystal": 370}, "12 THz": {"by_the_defects": 97, "by_their_mass_alone": 21, "by_their_bonds_alone": 93, "in_the_pure_crystal": 540}}}, "lowest_resonance": {"frequency_THz": 14}, "the_guest's_neighbours": [{"to": "6 O", "distance_Å": 2.07, "stretching_constant_eV_per_Å2": 8.4}], "Mg's_neighbours_in_the_pure_crystal": [{"to": "6 O", "distance_Å": 2.1, "stretching_constant_eV_per_Å2": 1.3}], "principal_stiffnesses_against_moving_that_atom_alone_eV_per_Å2": {"Rh": [33.5, 33.5, 33.5], "Mg in the pure crystal": [12.3, 12.3, 12.3]}}, "PBEsol": {"mean_conductivity_at_300_K_without_free_carriers_W_per_m_K": {"pure": 50.5, "1e17 per cm³": 50.5, "1e18 per cm³": 50.3, "1e19 per cm³": 48.6, "1e20 per cm³": 38.5, "1e21 per cm³": 17.8}, "defects_per_cm3_that_lower_it_by": {"a tenth": 3e+19, "half": 4.4e+20}, "with_1e20_defects_per_cm3": {"fall_at_300_K_percent": 24, "added_thermal_resistivity_at_300_K_m_K_per_kW": 6.2, "conductivity_at_300_K_with_part_of_the_scattering_W_per_m_K": {"the change of mass alone": 41.1, "the change of the bonds alone": 46.9}, "other_conductivities_W_per_m_K": {"at 200 K": {"pure": 81.1, "with_defects": 53.8}, "at 400 K": {"pure": 36.2, "with_defects": 29.6}, "at 600 K": {"pure": 22.3, "with_defects": 19.6}, "with boundaries that limit free paths to 20 nm, at 300 K": {"pure": 20.0, "with_defects": 17.3}, "with boundaries that limit free paths to 100 nm, at 300 K": {"pure": 33.5, "with_defects": 26.3}, "with boundaries that limit free paths to 1000 nm, at 300 K": {"pure": 44.8, "with_defects": 33.7}}, "below_which_half_of_the_heat_is_carried_by_relaxation_times_at_300_K": {"frequency_THz": {"pure": 6.9}, "free_path_nm": {"pure": 30}}, "mean_scattering_rates_of_phonons_at_300_K_per_ns": {"2 THz": {"by_the_defects": 1.1, "by_their_mass_alone": 1.6, "by_their_bonds_alone": 0.079, "in_the_pure_crystal": 55}, "3 THz": {"by_the_defects": 6.5, "by_their_mass_alone": 17, "by_their_bonds_alone": 0.33, "in_the_pure_crystal": 150}, "4 THz": {"by_the_defects": 27, "by_their_mass_alone": 220, "by_their_bonds_alone": 0.96, "in_the_pure_crystal": 290}, "6 THz": {"by_the_defects": 140, "by_their_mass_alone": 78, "by_their_bonds_alone": 4.9, "in_the_pure_crystal": 310}, "8 THz": {"by_the_defects": 56, "by_their_mass_alone": 27, "by_their_bonds_alone": 22, "in_the_pure_crystal": 350}, "12 THz": {"by_the_defects": 99, "by_their_mass_alone": 19, "by_their_bonds_alone": 98, "in_the_pure_crystal": 550}}}, "lowest_resonance": "none up to 14 THz, below which over 90% of the pure crystal's heat is carried", "the_guest's_neighbours": [{"to": "6 O", "distance_Å": 2.07, "stretching_constant_eV_per_Å2": 8.4}], "Mg's_neighbours_in_the_pure_crystal": [{"to": "6 O", "distance_Å": 2.1, "stretching_constant_eV_per_Å2": 1.3}], "principal_stiffnesses_against_moving_that_atom_alone_eV_per_Å2": {"Rh": [31.6, 31.6, 31.6], "Mg in the pure crystal": [11.8, 11.8, 11.8]}}}, "agreement": "At 300 K, 1e20 of these defects per cm³ lower the mean conductivity by 23% in r²SCAN, 22% in HSE06 and 24% in PBEsol. So the methods agree closely on the added resistivity, whose largest value is 1.11 times the smallest. Beside that of the Mg that it replaces, the guest's mean stiffness is 161% higher in r²SCAN, 173% higher in HSE06 and 168% higher in PBEsol. In every method the change of mass alone scatters more than that of the bonds. The lowest resonance is at 14 THz in r²SCAN and 14 THz in HSE06, but PBEsol has none in the range that was searched.", "structure": {"host": {"cell_in_Å": {"r²SCAN": {"a": 4.193}, "HSE06": {"a": 4.197}, "PBEsol": {"a": 4.208}}, "sites_in_r²SCAN": [["Mg", "4a", 0.0, 0.0, 0.0], ["O", "4b", 0.5, 0.5, 0.5]], "starting_structure": "a measured one from the Crystallography Open Database"}, "the_guest's_place_in_r²SCAN_as_fractions_of_the_cell": [0.0, 0.0, 0.0], "nearby_atoms_in_r²SCAN_in_Å_from_the_guest_with_x_along_a_and_y_in_the_plane_of_a_and_b": [["Rh", 0.0, 0.0, 0.0], ["O", 0.0, 0.0, 2.08], ["O", 0.0, 2.08, 0.0], ["O", -2.08, 0.0, 0.0], ["O", 2.08, 0.0, 0.0], ["O", 0.0, -2.08, 0.0], ["O", 0.0, 0.0, -2.08], ["Mg", 2.12, 2.12, 0.0], ["Mg", -2.12, -2.12, 0.0], ["Mg", -2.12, 0.0, -2.12], ["Mg", 0.0, 2.12, -2.12], ["Mg", 2.12, 0.0, 2.12], ["Mg", 0.0, -2.12, 2.12], ["Mg", 2.12, -2.12, 0.0], ["Mg", 0.0, -2.12, -2.12], ["Mg", 2.12, 0.0, -2.12], ["Mg", -2.12, 2.12, 0.0], ["Mg", -2.12, 0.0, 2.12], ["Mg", 0.0, 2.12, 2.12]]}, "notes": {"on all the methods": ["These values are for this defect alone, spread at random, with no clusters or precipitates. The higher concentrations may be far more than the crystal can dissolve.", "A charged defect comes with free carriers or with other defects that balance its charge, and their own scattering is left out, as is any heat that carriers conduct. For a shallow dopant, the free carriers can scatter more than the dopant does.", "The charge's pull on the ions is included only within the supercell. In 16 tests in r²SCAN, carrying it on to 11 Å by Coulomb's law typically raised the added resistivity by about 10% (from −4 to +21%), so it's probably a little low here, unless other charges screen that pull. The rates at the lowest frequencies typically rose by half, and at most nearly threefold, while some others fell. In 56 more tests it moved the lowest resonance by over 10% in about a tenth, and at most by a factor of two.", "Spin–orbit coupling is left out.", "In r²SCAN, the added resistivity at 1e20 per cm³ changes by 0.76% without the finest mesh of wavevectors, by relaxation times, and by 0.99% if the second neighbours' own force constants come from the strain alone.", "The pure crystal's own force constants and scattering rates were calculated once beforehand, in 138 core-hours, which the runs below leave out.", "VASP prints its BRMIX warning once in a charged cell's first, rough run, since that starts from neutral atoms' density. That one is harmless."]}, "run_times": ["r²SCAN relaxation in VASP, 2 runs (64 to 216 atoms): 316 to 795 s each on 32 vCPUs (AMD EPYC).", "r²SCAN relaxation in VASP (64 atoms): 61 s on 16 vCPUs (Intel Xeon).", "r²SCAN force constants in VASP (64 atoms): 430 s on 16 vCPUs (AMD EPYC).", "the change in the force constants, and the supercell's stability, 4 runs: 1 to 2 s each on 4 vCPUs (AMD EPYC, Intel Xeon).", "r²SCAN force constants in VASP (216 atoms): 2,131 s on 32 vCPUs (AMD EPYC).", "the T-matrix, and the Boltzmann equation in phono3py, 3 runs: 301 to 389 s each on 16 vCPUs (AMD EPYC, Intel Xeon).", "the scattering's phase shifts, for any resonances, 3 runs: 73 to 97 s each on 16 vCPUs (AMD EPYC).", "HSE06 relaxation in VASP (64 atoms): 171 s on 16 vCPUs (Intel Xeon).", "HSE06 force constants in VASP (64 atoms): 506 s on 16 vCPUs (Intel Xeon).", "PBEsol relaxation in VASP (64 atoms): 68 s on 16 vCPUs (AMD EPYC).", "PBEsol force constants in VASP (64 atoms): 178 s on 16 vCPUs (Intel Xeon)."]}